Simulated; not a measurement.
{"formula": "CsSmSiS4", "space_group": "P2_12_12_1", "property": "point defect", "of": {"defect": "Cs on Sm's site"}, "method": {"name": "HSE06 supercell at one k-point, with the atoms held where r²SCAN+rVV10 left them after a search in PBEsol, and corrected for its size", "program": "VASP 6.6.1, with our DFT code for the band gap and the permittivities, and pydefect 0.10.1 for the correction", "known_error": "This sort of defect wasn't checked systematically, but donors' levels deeper than 0.1 eV were 0.3 eV from measured ones on average, and anion vacancies' 0.5 eV; it binds localised holes less deeply than our study in r²SCAN, by up to 2 eV in the widest gaps."}, "notes": ["Charges from +2 to −2 were calculated, in a supercell of 112 atoms whose images lie 13.4 Å apart. There, at one mean-value k-point, away from Γ, VASP relaxed 18 defect structures with PBEsol, and then, with r²SCAN+rVV10, the best at each charge that the defect held. A relaxation stops, often at its first step in the second functional, once it is predicted to gain under 4 meV more in the first or 8 meV in the second, and that gain is counted. One that runs out of steps may have up to 50 meV left. The size correction (after Kumagai and Oba) uses a static permittivity of 6.3 to 11.0 by axis.", "This Cs has no valence electron left to give once the defect's charge is −2, so at +2 the further holes are on the host's atoms. Only the nearest neighbours are listed, so longer bonds may be left out.", "The remaining notes are on the crystal's structure and ground state.", "Sm is calculated as trivalent, with its 4f electrons held in the core, so their moment and levels are left out. Its PAW file is pslibrary's, regenerated with an added f projector that was set by agreement with VASP.", "Sm's empty 4f level may really lie below the conduction band, and narrow the gap.", "The gap in r²SCAN+rVV10 is usually too narrow, unless a real 4f level lies inside it."], "caution": "Some of these results are doubtful; see the notes after them.", "structure": {"cell": {"a": 6.378, "b": 6.708, "c": 17.629}, "sites": [["Cs", "4a", -0.0032, 0.0098, 0.0325], ["Sm", "4a", 0.2069, 0.5164, 0.728], ["Si", "4a", 0.2109, 0.0182, 0.3353], ["S", "4a", 0.0517, 0.5147, 0.0933], ["S", "4a", 0.0698, 0.7489, 0.8564], ["S", "4a", 0.1061, 0.246, 0.8482], ["S", "4a", 0.1181, 0.0651, 0.221]], "relaxed_in": "r²SCAN+rVV10", "starting_structure": "a measured one from the Crystallography Open Database"}, "values": {"host_band_gap_eV": 3.82, "stable_charges": null, "transition_levels": [{"charges": "+2/-1", "above_valence_band_eV": null, "below_conduction_band_eV": null}, {"charges": "-1/-2", "above_valence_band_eV": 1.11, "below_conduction_band_eV": 2.71}]}, "ground_state": {"method": "r²SCAN+rVV10", "program": "our DFT code", "energy_above_hull_meV_per_atom": 0, "magnetic_order_without_4f_moments": "none"}, "notes_on_the_results": {"notes": ["VASP then ran HSE06 on three of the defect's structures and on the perfect cell, with the atoms held. Those are the states that were stable in r²SCAN or might become so, and the hybrid hasn't tested any other charge. The valence-band top is the perfect cell's highest level, moved by r²SCAN's step from its k-point to the true top, and the gap of 3.8 eV is HSE06's by our DFT code. The 4f electrons of Sm are held in the core, so any band edge, level or trapping that they would bring is left out.", "As the Fermi level rises through the gap, the defect's charge seems to go from +2 to −1, then −2. (+2/−1) isn't settled: at a charge of +1, its electron might trap itself in so polar a crystal, and no distortion that would trap it was calculated. The charge of +2 may not be stable at all, since the state at a charge of 0 may lie lower. The charge of −1 may not be stable at all, since the state at a charge of +1 may lie lower. (−1/−2) lies 1.11 eV above the valence-band top and 2.71 eV below the conduction-band bottom.", "Counting from the valence-band top, the study from r²SCAN+rVV10's energies, in the same gap, has (+2/−1) unsettled at 0.25 eV; (−1/−2) at 1.57 eV. That study's energy at a charge of −1 isn't plain r²SCAN's, whose self-interaction tends to spread a carrier. The trapped hole's energy is taken from its orbital, as calculated in the same structure without that carrier. Not all of that study's levels are settled.", "At a charge of −2, it has 8 S at 3.22 to 3.75 Å and 2 Si at 3.58 Å, where Sm had 7 S at 2.83 to 3.02 Å and 2 Si at 3.36 to 3.41 Å, and lies 0.3 Å off the site, and 2 S atoms have moved 0.7 to 0.8 Å away from the defect's site. At a charge of −1, with one unpaired electron and 87% of the atoms' spin on two S, it has 8 S at 3.21 to 3.81 Å and 2 Si at 3.52 to 3.58 Å, where Sm had 7 S at 2.83 to 3.02 Å and 2 Si at 3.36 to 3.41 Å, and lies 0.3 Å off the site, and 2 S atoms have moved 0.6 to 0.8 Å away from the defect's site. At a charge of +2, it has 7 S at 3.10 to 3.55 Å and 1 Si at 3.51 Å, where Sm had 7 S at 2.83 to 3.02 Å and 2 Si at 3.36 to 3.41 Å (of which 1 Si is now 4.54 Å away and 1 S is now 3.81 Å away), and lies 0.9 Å off the site, and 2 S atoms have moved 1.2 Å off their sites, and two S have formed a bond of 2.17 Å.", "With self-interaction taken out, the study in r²SCAN traps a hole 1.57 eV from the valence-band top, at a charge of −1. Methods can differ by half an eV or more on such a carrier, even on one structure.", "These further numbers aren't settled. By HSE06's own states, at +2, −1 and −2, (+2/−1) lies 0.52 eV above the valence-band top.", "HSE06 often makes so wide a gap too narrow, by a few tenths of an eV or, in the widest, by over 2 eV, so levels may lie further from one edge or both than is given, and one just inside the true gap may be missed."]}, "run_times": {"this_property": ["Our DFT code, r²SCAN single point, 2 runs (28 atoms): 24 s (12 k-points) and 89 s (60 k-points) on 4 vCPUs (Intel Xeon).", "Our DFT code, r²SCAN single point with band energies, 3 runs (28 atoms): from 26 s (12 k-points, bands at 13 k-points) to 70 s (36 k-points, bands at 4 k-points) on 4 vCPUs, summing to 2.3 min.", "Our DFT code, HSE06 single point with band energies (28 atoms, 8 k-points, bands at 2 k-points): 3.4 min on 32 vCPUs (Intel Xeon).", "Our DFT code, r²SCAN DFPT Γ-point phonons, permittivity and Born charges with their ground state (28 atoms, 12 k-points, 72-point k-mesh for the field's response in a reduced basis): 9.1 min on 16 vCPUs (AMD EPYC).", "pydefect, finite-size charge corrections, 29 runs: 2 to 6 s each on 4 vCPUs, summing to 82 s.", "Its runs, timed or not, include those on the perfect crystal, and the semilocal search for the defect's structures."]}}